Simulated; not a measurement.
{"formula": "Sr2NiTeO6", "space_group": "Fm-3m", "property": "band gap and magnetic moments under pressure", "method": {"name": "r²SCAN+U (U = 2.4 eV on Ni), from cells of slightly less and more volume with the shape and atoms relaxed, at 0 K", "program": "dft", "known_error": "In our tests of r²SCAN on nine mostly stiff crystals without moments, the gap's dE/d ln V was on average 1.0 eV from the measured one and its dE/dP 7 meV per GPa, though a soft crystal's error per GPa can be many times that, and those tests say nothing of a magnet's slopes."}, "notes": ["The slopes leave out spin–orbit coupling, which can change them.", "The remaining notes are on the crystal's structure and ground state.", "In our tests on oxides of divalent Mn or Ni, the gap in r²SCAN with a U was mostly too narrow, by up to 1.8 eV.", "r²SCAN+U can choose the wrong magnetic order, or give one to a crystal that really has none."], "caution": "Some of these results are doubtful; see the notes after them.", "values": {"gap_slope_with_pressure_meV_per_GPa": null, "gap_slope_with_log_volume_eV": null, "least_direct_gap_slope_with_log_volume_eV": null, "log_moment_slope_with_log_volume": 0.03, "hydrostatic_bulk_modulus_GPa": 146}, "structure": {"cell": {"a": 7.917}, "sites": [["Sr", "8c", 0.25, 0.25, 0.25], ["Ni", "4a", 0, 0, 0], ["Te", "4b", 0.5, 0.5, 0.5], ["O", "24e", 0.2583, 0, 0]], "relaxed_in": "r²SCAN+U (U = 2.4 eV on Ni)", "starting_structure": "a calculated one from the Materials Project"}, "ground_state": {"method": "r²SCAN+U", "program": "dft", "energy_above_hull_meV_per_atom": 10, "band_gap_eV": 2.75, "band_gap_with_spin_orbit_eV": 2.76, "magnetic_order": "antiferromagnetic"}, "notes_on_the_results": {"notes": ["With 2% less and more volume (steps of 0.02 in ln V), and the shape and atoms relaxed, in the same magnetic order, the pressure changes by +3.05 and −2.78 GPa, which is a bulk modulus of 146 GPa.", "The r²SCAN+U gap changes by +59 meV when squeezed and by −98 meV when stretched. Those make no single slope. The squeezed side alone gives a dE/d ln V of −2.93 eV and the stretched side −4.90, and neither counts as a result.", "The least direct gap changes by +59 meV when squeezed and by −99 meV when stretched. Those make no single slope. The squeezed side alone gives a dE/d ln V of −2.93 eV and the stretched side −4.94, and neither counts as a result.", "The integral of the spin density's size, which is 0.20 μB per atom, changes by −0.06% when squeezed and by +0.05% when stretched, so d ln m/d ln V is 0.03.", "A small strain leads to a lower energy, so the structure may be unstable, and these results are for it with its symmetry kept.", "The remaining notes are on the crystal's structure and ground state.", "The crystal lies 10 meV per atom above another structure of this formula, one from the Materials Project in space group C2/m."]}, "run_times": {"this_property": ["r²SCAN+U relaxation in a fixed cell, 5 runs (20 atoms, 150 k-points, spin-polarised): from 7 s (1 step) to 22 s (3 steps) on 16 vCPUs (AMD EPYC), summing to 69 s.", "r²SCAN+U single point with band energies, 3 runs (20 atoms, 150 k-points, spin-polarised): from 12 s to 19 s (both of those: bands at 27 k-points) on 16 vCPUs (AMD EPYC), summing to 43 s.", "Together these used 30 vCPU-minutes."]}}